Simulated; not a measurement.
{"formula": "La3Mg7Al4", "space_group": "C2/m", "property": "Bader charges", "method": {"name": "r²SCAN, with Bader's analysis of the density", "program": "our DFT code", "known_error": "In our tests on over 100 crystals, our DFT code's and VASP's mean charges of an element differed by 0.01 e in the median, and by about 0.3 e at most, in perchlorates, where our DFT code's match a calculation with all the electrons."}, "notes": ["Sites are numbered by element in the order of the structure's list, and are given only where an element's atoms differ by 0.05 e or more.", "A Bader charge is not an oxidation state: in a salt it's usually smaller, and in an alloy it also counts how the atoms share the space.", "Our own script averages the atoms' charges, and gives any maximum of the density on a bond between two like atoms of a non-metal or metalloid to those atoms.", "Electrons between the atoms, as in an electride, count as an atom's unless the density has a maximum there."], "structure": {"cell": {"a": 17.457, "b": 4.724, "c": 10.418, "beta": 125.8}, "sites": [["La", "2a", 0, 0, 0], ["La", "4i", 0.2971, 0, 0.2878], ["Mg", "2c", 0, 0, 0.5], ["Mg", "4i", 0.1591, 0, 0.4276], ["Mg", "4i", 0.3298, 0, 0.9825], ["Mg", "4i", 0.4955, 0, 0.6946], ["Al", "4i", 0.1273, 0, 0.843], ["Al", "4i", 0.3479, 0, 0.7326]], "relaxed_in": "r²SCAN", "starting_structure": "a calculated one from the Alexandria database"}, "values": {"mean_charges_e": {"La": 1.21, "Mg": 1.07, "Al": -2.77}, "charges_of_unlike_sites_e": {"La1": 1.34, "La2": 1.14, "Mg1": 0.75, "Mg2": 1.02, "Mg3": 1.31, "Mg4": 1.03, "Al1": -2.81, "Al2": -2.74}, "mean_basin_volumes_Å3": {"La": 27.0, "Mg": 11.8, "Al": 46.3}}, "ground_state": {"method": "r²SCAN", "program": "our DFT code", "energy_above_hull_meV_per_atom": 44, "magnetic_order": "none"}, "run_times": {"this_property": ["Our DFT code, r²SCAN single point with Bader charges (14 atoms, 288 k-points): 20 s on 16 vCPUs (AMD EPYC)."]}}